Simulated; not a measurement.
{"formula": "Li2MoCl6", "space_group": "R-3", "property": "one free layer's structure and bands, and the energy to peel it off the crystal", "method": {"name": "r²SCAN+U+rVV10 (U = 2.7 eV on Mo), with HSE06 for the gap that is marked so", "program": "dft", "known_error": "Layers with moments or a Hubbard U are all but untested against measurement, and in our tests of r²SCAN+rVV10 on others its exfoliation energies lay within the wide scatter of measurements for three crystals and 35% under the one measurement for a fourth, the gaps of 11 monolayers were on average a fifth narrower than tunnelling spectra give on a substrate (which itself narrows them), and the ionisation energies of three dichalcogenides were within 0.15 eV of the usual values on a substrate, so that with the narrow gaps their affinities came out 0.4 to 0.6 eV too large, while wide-gap BN's ionisation energy was 1.5 eV too small. Those tests were all without HSE06."}, "notes": ["The layer's gap and levels depend on the Hubbard U, and on the program: in our tests on three such layers, two programs' gaps differed by 0.03 to 0.5 eV.", "The layer's values leave out spin–orbit coupling.", "The free layer keeps the order of spins that it has within the crystal, and no other was tried.", "The shortest contact between the crystal's layers is Cl–Cl.", "The layer was relaxed with about 14 Å of vacuum between its images, keeping its symmetry, and wasn't tested for distortions or unstable vibrations. Its cell is converged to about 0.3% by its stress, with any steps made between relaxations in fixed cells.", "The space group and the ground state are the bulk crystal's, as are the sizes of the errors in the later notes, though their warnings about the method hold for the layer too.", "The remaining notes are on the crystal's structure and ground state.", "r²SCAN+U+rVV10 can choose the wrong magnetic order, or give one to a crystal that really has none."], "caution": "Some of these results are doubtful; see the notes after them.", "structure": {"free_layer": {"layer_group_in_its_standard_setting": "p-31m", "cell": {"a": 6.225, "b": 6.225, "gamma": 120.0}, "columns": ["element", "x", "y", "height_Å", "moment_within_its_sphere_μB"], "atoms": [["Li", 0.3333, 0.6667, -0.011, 0.0], ["Li", 0.6667, 0.3333, 0.011, 0.0], ["Mo", 0.0, 0.0, 0.0, 1.45], ["Cl", 0.3174, 0.0011, -1.369, 0.01], ["Cl", 0.6838, 0.6826, -1.369, 0.01], ["Cl", 0.9989, 0.3162, -1.369, 0.01], ["Cl", 0.0011, 0.6838, 1.369, 0.01], ["Cl", 0.3162, 0.3174, 1.369, 0.01], ["Cl", 0.6826, 0.9989, 1.369, 0.01]], "relaxed_in": "r²SCAN+U+rVV10 (U = 2.7 eV on Mo)"}, "bulk_crystal": {"cell": {"a": 6.225, "c": 17.212}, "sites": [["Li", "6c", 0, 0, 0.3326], ["Mo", "3a", 0, 0, 0], ["Cl", "18f", -0.002, 0.3162, 0.9206]], "relaxed_in": "r²SCAN+U+rVV10 (U = 2.7 eV on Mo)", "starting_structure": "a calculated one, made by putting other elements into a structure from the Materials Project or the Crystallography Open Database and relaxing it with the learned potential PET-OMat"}}, "values": {"exfoliation_energy_meV_per_Å2": 12.4, "exfoliation_energy_meV_per_atom": 46, "layer_band_gap_eV": 1.19, "layer_gap_is_direct": false, "layer_least_direct_gap_within_one_spin_eV": 1.39, "layer_valence_top_at": "M", "layer_conduction_bottom_at": "Γ", "layer_band_gap_hse06_eV": 1.46, "layer_ionisation_energy_eV": 7.64, "layer_electron_affinity_eV": 6.45, "layer_magnetic_order": "ferromagnetic", "layer_net_moment_μB_per_formula_unit": 2.0, "layer_thickness_between_outermost_nuclei_Å": 2.74, "layer_strain_when_freed_percent": 0.0, "layer_spacing_in_the_crystal_Å": 5.74, "shortest_contact_between_layers_Å": 3.61}, "ground_state": {"method": "r²SCAN+U+rVV10", "program": "dft", "energy_above_hull_meV_per_atom": 0, "magnetic_order": "ferromagnetic"}, "notes_on_the_results": {"notes": ["Where the edges lie is less sure than the gap, since other valleys may come close.", "In HSE06, by the DFT code, at the same positions and without spin–orbit coupling, the layer's gap is 1.46 eV. The crystal's gap in HSE06 is 1.30 eV.", "Its electrons with a Hubbard U keep the orbitals that they fill in the crystal.", "The remaining notes are on the crystal's structure and ground state.", "The gap in r²SCAN+U+rVV10 may be too narrow, but a U on Mo or W can also open a gap in a crystal that is really a metal."]}, "run_times": {"this_property": ["r²SCAN+U+rVV10 single point, 6 runs (9 atoms, spin-polarised): from 15 s (80 k-points) to 49 s (16 k-points, cell with vacuum) on 4 vCPUs (Intel Xeon), summing to 2.8 min.", "r²SCAN+U+rVV10 single point, 2 runs (9 atoms, 80 k-points, spin-polarised): 12 to 14 s each on 16 vCPUs (Intel Xeon).", "r²SCAN+U+rVV10 relaxation in a fixed cell, 2 runs (9 atoms, 16 k-points, spin-polarised, cell with vacuum): 6 s (3 steps) and 8 s (4 steps) on 16 vCPUs (AMD EPYC).", "r²SCAN+U+rVV10 single point with band energies, 2 runs (9 atoms, 16 k-points, spin-polarised, cell with vacuum): 35 s (bands at 32 k-points) and 48 s (bands at 20 k-points) on 16 vCPUs (Intel Xeon).", "HSE06 single point with band energies, 3 runs (9 atoms, bands at 2 k-points, spin-polarised): from 20 s (12 k-points, cell with vacuum) to 35 s (50 k-points) on 16 vCPUs, summing to 87 s.", "HSE06 single point with band energies (9 atoms, 12 k-points, bands at 2 k-points, spin-polarised, cell with vacuum): 25 s on 32 vCPUs (Intel Xeon).", "PBEsol+U single point, 4 runs (9 atoms, spin-polarised): from 5 s (16 k-points) to 9 s (9 k-points, cell with vacuum) on 4 vCPUs, summing to 28 s.", "PBEsol+U search for the lowest filling of the orbitals, 2 runs (9 atoms, spin-polarised, light settings): 19 s (16 k-points) and 33 s (9 k-points, cell with vacuum) on 4 vCPUs.", "Together these used 86 vCPU-minutes."]}}